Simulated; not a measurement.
{"formula": "Y8GaSn2", "space_group": "C2/m", "property": "relaxed structure and formation energy", "method": {"name": "r²SCAN", "program": "dft", "known_error": "On alloys and other crystals with few anions or none in our tests, it missed measured formation enthalpies by 0.05 eV per atom and volumes by 1.5% on average. Its competing phases and elements may have used any of our builds. Put on one zero, their energies agreed within 0.13 meV per atom in nine of ten, but about one magnetic run in fifty ended in another state."}, "notes": ["A learned potential took the relaxation's first steps, and DFT finished it. No distortion of lower symmetry was looked for, except any that an order of spins or orbitals brings, so the crystal may be unstable against one.", "The values with spin–orbit coupling rest on a further run, with no atom moved and the spins started along c. All the others leave it out.", "The hull is built from a list of measured and predicted phases of these elements, in the same method. Most of those were relaxed by a learned potential and then loosely by DFT, which in a few left the potential's cell as it was.", "In our tests the cohesive energies of 22 transition metals missed by 0.4 eV per atom on average, and a compound carries its elements' errors in proportion.", "The states at the Fermi level are averaged over about 0.1 eV.", "A label such as Y1 counts that element's sites, in the structure's order.", "The formation energy is relative to hcp Y (ferromagnetic in r²SCAN, unlike the real metal; the moments lower that metal by about 40 meV per Y atom), α-Ga and grey Sn.", "Our list of phases has no other structure of this formula, so none was compared.", "r²SCAN puts grey tin, the reference for Sn, about 0.1 eV per atom too far below white tin, the metal (against the real difference in Mehl et al., arXiv:2010.07168). So a metal's formation energy can be about 0.1 eV too high for each Sn atom, as our fit to measured intermetallics also finds, with a wide scatter. That changes its energy above the hull only where elemental Sn is a competing phase."], "caution": "Some of these results are doubtful; see the notes after them.", "values": {"formation_energy_eV_per_atom": -0.449, "energy_above_hull_meV_per_atom": 121, "cohesive_energy_eV_per_atom": 4.3, "band_gap_eV": 0.0, "states_at_fermi_level_per_eV_per_atom": 0.85, "unenhanced_sommerfeld_coefficient_mJ_per_K2_per_mol_of_atoms": 2.01, "density_g_per_cm3": 5.3, "volume_Å3_per_atom": 29.01, "magnetic_order": "ferromagnetic", "kind_of_order_is_decided_in_this_method": true, "net_moment_μB_per_formula_unit": 0.54, "formation_energy_with_spin_orbit_eV_per_atom": -0.45, "band_gap_with_spin_orbit_eV": 0.0, "states_at_fermi_level_with_spin_orbit_per_eV_per_atom": 0.85, "dimensions_of_bonding": 3, "is_polar": false, "nearest_neighbours_Å": {"Y–Ga": 2.98, "Y–Sn": 3.13}, "neighbours": {"Y1": "1 Ga at 3.18 Å, 2 Sn at 3.39 Å and 10 Y at 3.46 to 3.83 Å", "Y2": "1 Ga at 2.98 Å, 3 Sn (2 at 3.13 and 1 at 3.24 Å) and 7 Y at 3.35 to 3.70 Å", "Y3": "4 Sn (1 at 3.18, 2 at 3.33 and 1 at 3.71 Å) and 8 Y at 3.35 to 3.83 Å", "Y4": "2 Ga at 3.00 Å, 1 Sn at 3.13 Å and 8 Y at 3.24 to 3.76 Å", "Ga": "8 Y (2 at 2.98, 4 at 3.00 and 2 at 3.18 Å) [cube]", "Sn": "10 Y at 3.13 to 3.71 Å"}, "lowest_mixture_of_other_formulas": [{"formula": "Y5Sn3", "space_group": "P6_3/mcm", "share_of_atoms": 0.364, "formation_energy_eV_per_atom": -0.866, "structure_is_from": "the Materials Project"}, {"formula": "Y5Ga2Sn", "space_group": "I4/mcm", "share_of_atoms": 0.364, "formation_energy_eV_per_atom": -0.702, "structure_is_from": "OQMD"}, {"formula": "Y", "share_of_atoms": 0.273}], "energy_above_that_mixture_meV_per_atom": 121}, "structure": {"cell": {"a": 19.4, "b": 5.044, "c": 6.74, "beta": 104.63}, "sites": [["Y", "4i", 0.0899, 0, 0.465], ["Y", "4i", 0.1535, 0, 1.0008], ["Y", "4i", 0.2819, 0, 0.6777], ["Y", "4i", 0.4789, 0, 0.2181], ["Ga", "2a", 0, 0, 0], ["Sn", "4i", 0.3203, 0, 0.2453]], "relaxed_in": "r²SCAN", "before_relaxation": {"source": "a calculated one from the Alexandria database", "space_group": "C2/m", "cell": {"a": 19.39, "b": 5.046, "c": 6.749, "beta": 104.48}, "sites": [["Y", "4i", 0.091, 0, 0.4677], ["Y", "4i", 0.1533, 0, 0.999], ["Y", "4i", 0.2829, 0, 0.6793], ["Y", "4i", 0.4791, 0, 0.2209], ["Ga", "2a", 0, 0, 0], ["Sn", "4i", 0.3192, 0, 0.2445]]}}, "notes_on_the_results": {"notes": ["DFT often gives a metal weak moments that the real one lacks, so this one's may not be real."]}, "run_times": {"relaxation_and_ground_state": ["The learned potential PET-MAD, first guess at the structure, which DFT may not use (11 atoms): 11 s on 4 vCPUs (AMD EPYC).", "r²SCAN single point, 2 runs (11 atoms): 26 s (36 k-points, spin-polarised) and 30 s (144 k-points, light settings) on 4 vCPUs.", "r²SCAN single point, 12 runs (11 atoms): from 8 s (280 k-points) to 54 s (280 k-points, spin-polarised) on 16 vCPUs, summing to 5.5 min.", "r²SCAN relaxation, 2 runs (11 atoms): 20 s (280 k-points, 7 steps) and 51 s (120 k-points, spin-polarised, 6 steps) on 16 vCPUs (AMD EPYC).", "r²SCAN single point with band energies (11 atoms, 280 k-points, bands at 225 k-points, spin-polarised): 47 s on 16 vCPUs (AMD EPYC).", "r²SCAN single point with density of states (11 atoms, 72 k-points, 576-point k-mesh for the density of states, spin-polarised): 19 s on 16 vCPUs (AMD EPYC).", "r²SCAN+SOC single point with density of states (11 atoms, 72 k-points, 576-point k-mesh for the density of states): 94 s on 16 vCPUs (AMD EPYC).", "Together these used 2.6 vCPU-hours."]}}